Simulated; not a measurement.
{"formula": "NaYZn(SO4)3", "space_group": "R3c", "property": "refractive index and optical absorption", "method": {"name": "r²SCAN by independent particles, moved to HSE06's gap, without excitons, local fields, phonons or spin–orbit coupling", "program": "dft", "known_error": "In our tests on 54 crystals with direct gaps over 1.2 eV, it missed the refractive index measured below the gap by 3% on average, while Abbe numbers were about a quarter too high, and absorption near the edge was often only half the measured."}, "notes": ["The onsets share the error of HSE06's gap. In our tests on 19 crystals other than halides to which it gave over 6 eV, HSE06 missed the measured gap, mostly an edge of absorption, by 0.65 eV on average, and was usually too narrow.", "The remaining notes are on the crystal's structure and ground state.", "The gap in r²SCAN is typically 20 to 30% too narrow, by our tests."], "values": {"refractive_index_at_long_wavelengths": 1.56, "electronic_permittivity": 2.44, "refractive_index_at_589_nm": 1.57, "refractive_index_at_589_nm_by_polarisation": {"across c": 1.57, "along c": 1.58}, "birefringence_at_long_wavelengths": 0.009, "birefringence_at_589_nm": 0.009, "abbe_number": 71, "onset_of_direct_absorption_at_1_per_μm_eV": 7.13, "onset_above_band_gap_eV": 0.5, "onset_of_direct_absorption_at_10_per_μm_eV": 7.96, "direct_absorption_at_589_nm_per_μm": 0, "efficiency_of_an_ideal_solar_cell_0.5_μm_thick_by_direct_absorption_percent": 0.0}, "structure": {"cell": {"a": 8.865, "c": 22.733}, "sites": [["Na", "6a", 0, 0, -0.0003], ["Y", "6a", 0, 0, 0.1494], ["Zn", "6a", 0, 0, 0.3561], ["S", "18b", 0.0459, 0.3613, 0.4233], ["O", "18b", -0.0074, 0.199, 0.7033], ["O", "18b", 0.0329, 0.1894, 0.4216], ["O", "18b", 0.138, 0.4543, 0.4768], ["O", "18b", 0.1375, 0.4661, 0.7551]], "relaxed_in": "r²SCAN", "starting_structure": "a calculated one from the Materials Project"}, "ground_state": {"method": "r²SCAN", "program": "dft", "energy_above_hull_meV_per_atom": 33, "magnetic_order": "none"}, "notes_on_the_results": {"notes": ["Every transition is moved up by 1.28 eV, which makes the least direct gap 6.63 eV, as in HSE06. That is also its band gap.", "The transition across r²SCAN's least direct gap, at Γ, is forbidden or nearly so: its Kane energy 2|p|²/m is under 0.01 eV. The first transition at that point whose mean Kane energy is 1 eV or more lies 2.01 eV higher.", "Direct absorption that is under 1 per μm, but can still matter in a thick piece, begins at the least direct gap of 6.63 eV.", "Some polarisation reaches 1 per μm at 7.04 eV, and at 7.51 eV all of them do, a spread of 0.47 eV. By axis, it is first reached at 7.04 eV across c and 7.51 eV along c.", "Up to 14 eV, the mean ε₂, smoothed by 0.1 eV, has peaks of 2.0 at 8.7 eV and 3.5 at 11.9 eV."]}, "run_times": {"this_property": ["HSE06 single point with band energies (36 atoms, 16 k-points, bands at 2 k-points): 63 s on 16 vCPUs (Intel Xeon).", "r²SCAN single point with independent-particle optics (36 atoms, 50 k-points, 242 bands, k·p interpolation between the k-points): 3.5 min on 4 vCPUs (Intel Xeon).", "r²SCAN single point with independent-particle optics (36 atoms, 50 k-points, 1 k-point for the optics, 79 empty bands): 1.7 min on 4 vCPUs (Intel Xeon).", "Together these used 37 vCPU-minutes."]}}